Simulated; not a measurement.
{"material": "amorphous H₄₀Si₃₂C₂₈ at 1.766 g/cm³", "family": "covalent amorphous films", "design": {"base": "Si", "second": "H", "second_percent": 40, "third": "C", "third_percent": 28, "fourth": null, "fourth_percent": 0, "packing": 80}, "nominal_atomic_percent": {"C": 28.0, "H": 40.0, "Si": 32.0}, "method": "One cell of this glass, which learned potentials quenched from the melt and DFT then relaxed. One cell's values scatter about the glass's. Springs hindered gas molecules from forming while it was hot, and where there is Si they also hinder any O from bonding to C or H. The density is an input. So fast a quench leaves far more dangling bonds than a real film has, and the composition may really crystallise or unmix. VASP then calculated the cells in r²SCAN+rVV10 at one k-point, without spin. A cell counts as relaxed if no force is over 0.15 eV/Å. A learned potential proposes how the ions follow a strain or a field, and directions in which it slides are pinned. That can leave one cell's modulus a fifth too high. The moduli are Voigt's averages, an upper bound. Neighbours are counted within 0.4 Å of the sum of their covalent radii but not across four-membered rings, and their means are over the atoms other than hydrogen. The mean bond length averages each kind of bond's median, and leaves out bonds to hydrogen. The formation energy is from the elements' crystals and molecules, whose runs had their own cutoff and k-meshes, with no correction. The electrons' responses are plain r²SCAN's. The spectrum is of independent electrons on a finer mesh, with the empty bands raised by HSE06's shift. The index is at 633 nm, from ε∞ in a finite field, with that spectrum's dispersion. A defect's absorption can pull a cell's index below √ε∞.", "check_against_measurements": {"summary": "Against measurements on deposited films, at their measured densities, this method's mean error, and its root-mean-square error in a change, were: Young's modulus 15% high and 31% (9 cases, and 4 with no value); index 31% high and 76% (10 cases, and 7 with no value); dielectric constant κ 4% low and 23% (13 cases, and 1 with no value). Over amorphous materials of all sorts, they were 1% high and 2% for 50 bond lengths, and 1% high and 13% for 53 coordination numbers. The index did no better than predicting no change. No formation energy or thermal conductivity was compared.", "properties": {"Young's modulus": {"bar": "missed, with an error in a change of 31%, against a bar of 22% and 143% for predicting no change", "least_change_taken_as_resolved": "37%"}, "dielectric constant κ": {"bar": "missed, with an error in a change of 23%, against a bar of 15% and 40% for predicting no change", "least_change_taken_as_resolved": "27%"}, "mean bond length": {"bar": "missed, with an error in a change of 2.7% among films, against a bar of 2% and 22% for predicting no change", "least_change_taken_as_resolved": "4%"}, "mean coordination number": {"bar": "missed, with an error in a change of 13% (15% among films), against a bar of 10% and 69% for predicting no change", "least_change_taken_as_resolved": "17%"}}, "failed": {"refractive index": "an error in a change of 76%, against a bar of 3.5% and 18% for predicting no change"}}, "atoms_in_the_cell": {"C": 39, "H": 56, "Si": 44}, "density_g_per_cm3": 1.766, "youngs_modulus_gpa": 70.733, "mean_coordination": 4.0, "mean_bond_length_angstrom": 1.899, "formation_energy_ev_per_atom": -0.022, "pressure_gpa": -1.587, "static_dielectric_constant": 5.33, "refractive_index": 2.009, "bulk_modulus_gpa": 40.578, "shear_modulus_gpa": 29.241, "electronic_dielectric_constant": 3.85, "hse06_gap_between_levels_at_gamma_ev": 4.183, "failures": [], "structure_from_the_learned_potential": {"cubic_cell_side_angstrom": 11.83, "positions_angstrom": {"C": [[0.103, 10.83, 7.199], [3.084, 11.523, 0.154], [1.315, 3.171, 10.582], [6.21, 3.201, 2.385], [8.467, 1.887, 3.608], [7.646, 10.975, 2.978], [6.87, 5.818, 4.004], [9.324, 0.709, 6.348], [1.912, 1.49, 7.656], [6.256, 3.172, 9.202], [3.026, 2.621, 1.648], [4.294, 4.403, 11.828], [6.21, 3.504, 5.574], [0.326, 3.741, 6.48], [9.963, 10.002, 4.974], [6.166, 10.337, 7.499], [3.483, 10.954, 8.975], [3.648, 1.998, 10.104], [11.692, 1.046, 4.933], [8.619, 0.049, 9.181], [5.085, 1.235, 7.542], [5.883, 11.793, 10.369], [1.929, 9.041, 10.879], [9.18, 9.22, 7.734], [0.886, 10.147, 4.164], [6.294, 7.223, 7.624], [1.007, 0.138, 10.198], [8.016, 1.146, 0.519], [2.699, 2.326, 4.91], [5.5, 0.682, 4.57], [11.114, 1.774, 8.765], [3.952, 4.745, 3.387], [1.152, 4.667, 3.507], [2.688, 0.018, 3.14], [8.026, 11.714, 6.208], [5.296, 0.548, 1.508], [9.044, 3.23, 7.822], [3.095, 11.234, 5.965], [7.437, 8.77, 5.213]], "H": [[7.75, 10.084, 2.347], [4.271, 3.929, 7.344], [7.962, 5.313, 9.245], [4.781, 8.608, 5.846], [11.576, 8.107, 7.588], [10.019, 0.174, 2.1], [8.187, 7.826, 2.767], [2.592, 6.304, 10.882], [8.734, 3.389, 10.453], [8.559, 3.44, 6.872], [5.359, 9.809, 0.366], [2.673, 8.649, 11.573], [3.536, 8.208, 8.741], [8.021, 10.411, 11.336], [11.204, 9.496, 9.537], [8.859, 8.458, 8.456], [1.144, 4.228, 7.041], [5.833, 8.136, 3.047], [7.685, 5.541, 4.684], [8.724, 2.832, 3.107], [9.986, 3.248, 5.268], [5.087, 10.199, 3.081], [5.327, 6.834, 7.937], [11.21, 4.593, 8.89], [4.853, 6.46, 10.106], [4.33, 7.136, 0.508], [6.818, 6.423, 7.098], [0.471, 4.684, 2.651], [3.84, 10.433, 5.879], [1.867, 8.833, 6.297], [6.501, 5.753, 1.368], [7.164, 4.003, 5.763], [5.422, 9.174, 9.834], [0.775, 4.121, 10.605], [8.756, 1.895, 0.215], [1.115, 8.318, 10.816], [3.326, 2.957, 5.555], [0.571, 6.276, 5.655], [4.669, 5.838, 5.754], [0.414, 10.644, 0.786], [3.465, 9.176, 3.933], [2.419, 6.718, 2.065], [6.858, 7.438, 8.532], [0.11, 0.308, 2.282], [11.271, 7.796, 3.908], [6.943, 4.623, 11.375], [9.563, 11.395, 9.487], [2.3, 9.328, 1.88], [10.786, 9.506, 2.342], [2.664, 4.133, 8.436], [10.557, 5.19, 4.646], [1.445, 9.137, 8.323], [2.575, 6.917, 4.468], [8.569, 4.753, 2.049], [10.957, 1.726, 11.652], [9.771, 7.256, 5.825]], "Si": [[8.005, 10.692, 7.793], [11.153, 9.269, 3.761], [5.306, 5.007, 4.706], [3.395, 0.332, 7.516], [4.01, 6.146, 11.282], [2.358, 2.808, 9.007], [4.498, 3.854, 1.846], [5.846, 11.459, 3.036], [6.552, 2.272, 4.115], [2.533, 5.964, 3.339], [5.358, 1.533, 9.424], [9.157, 8.594, 5.982], [9.845, 1.831, 4.936], [6.096, 8.731, 6.53], [10.78, 11.46, 5.884], [6.381, 1.986, 0.914], [0.126, 4.986, 5.074], [1.432, 10.696, 11.557], [5.295, 10.479, 9.131], [4.946, 11.213, 0.111], [8.016, 3.829, 9.226], [3.401, 0.797, 1.639], [0.547, 0.425, 8.387], [9.41, 1.41, 8.111], [11.043, 9.404, 8.07], [10.924, 3.483, 7.942], [7.128, 4.88, 2.387], [0.072, 1.742, 10.51], [2.944, 3.082, 11.592], [1.134, 2.113, 5.971], [2.624, 9.298, 9.164], [7.69, 11.78, 10.839], [5.849, 3.663, 11.035], [5.455, 3.057, 7.312], [7.057, 7.667, 3.733], [2.466, 9.975, 3.199], [8.165, 10.478, 4.705], [2.531, 3.388, 3.368], [2.869, 0.336, 10.278], [1.482, 10.22, 5.965], [0.796, 0.11, 3.568], [3.562, 0.662, 4.636], [6.15, 0.155, 6.389], [8.603, 0.555, 2.246]]}}, "structure_relaxed_by_dft": {"cubic_cell_side_angstrom": 11.83, "positions_angstrom": {"C": [[0.112, 10.819, 7.198], [3.084, 11.509, 0.16], [1.313, 3.171, 10.579], [6.202, 3.202, 2.383], [8.453, 1.887, 3.613], [7.647, 10.977, 2.983], [6.861, 5.823, 4.009], [9.336, 0.709, 6.344], [1.915, 1.486, 7.65], [6.256, 3.169, 9.211], [3.019, 2.625, 1.651], [4.296, 4.407, 0.003], [6.194, 3.514, 5.581], [0.317, 3.732, 6.475], [9.964, 9.998, 4.976], [6.157, 10.347, 7.483], [3.487, 10.959, 8.978], [3.646, 2.0, 10.108], [11.691, 1.04, 4.924], [8.607, 0.048, 9.168], [5.078, 1.245, 7.551], [5.885, 11.782, 10.376], [1.936, 9.029, 10.875], [9.186, 9.219, 7.742], [0.888, 10.137, 4.156], [6.295, 7.227, 7.62], [1.008, 0.137, 10.203], [8.017, 1.135, 0.522], [2.699, 2.329, 4.905], [5.496, 0.683, 4.576], [11.118, 1.773, 8.769], [3.947, 4.755, 3.386], [1.142, 4.674, 3.511], [2.69, 0.011, 3.138], [8.033, 11.716, 6.212], [5.289, 0.554, 1.511], [9.041, 3.233, 7.826], [3.098, 11.233, 5.959], [7.433, 8.773, 5.21]], "H": [[7.746, 10.079, 2.354], [4.244, 3.95, 7.346], [7.945, 5.316, 9.283], [4.766, 8.617, 5.834], [11.595, 8.094, 7.635], [10.04, 0.187, 2.124], [8.215, 7.819, 2.772], [2.613, 6.321, 10.866], [8.756, 3.398, 10.461], [8.554, 3.438, 6.874], [5.375, 9.796, 0.373], [2.678, 8.638, 11.578], [3.554, 8.217, 8.725], [8.037, 10.398, 11.327], [11.198, 9.527, 9.56], [8.864, 8.46, 8.472], [1.138, 4.219, 7.036], [5.852, 8.149, 3.018], [7.678, 5.54, 4.688], [8.716, 2.833, 3.109], [9.989, 3.258, 5.25], [5.072, 10.202, 3.076], [5.325, 6.822, 7.921], [11.22, 4.597, 8.883], [4.884, 6.455, 10.1], [4.349, 7.153, 0.498], [6.836, 6.433, 7.093], [0.445, 4.666, 2.666], [3.852, 10.436, 5.865], [1.876, 8.818, 6.292], [6.492, 5.768, 1.369], [7.149, 4.019, 5.772], [5.434, 9.171, 9.826], [0.774, 4.124, 10.592], [8.75, 1.895, 0.213], [1.125, 8.299, 10.797], [3.321, 2.963, 5.56], [0.56, 6.284, 5.675], [4.647, 5.846, 5.769], [0.418, 10.634, 0.8], [3.489, 9.172, 3.956], [2.396, 6.706, 2.021], [6.847, 7.449, 8.537], [0.121, 0.321, 2.268], [11.254, 7.779, 3.894], [6.937, 4.611, 11.402], [9.563, 11.399, 9.46], [2.331, 9.319, 1.889], [10.774, 9.508, 2.332], [2.655, 4.133, 8.425], [10.54, 5.188, 4.648], [1.458, 9.138, 8.307], [2.561, 6.95, 4.424], [8.563, 4.754, 2.053], [10.95, 1.721, 11.662], [9.764, 7.249, 5.837]], "Si": [[8.002, 10.682, 7.786], [11.151, 9.26, 3.751], [5.293, 5.023, 4.715], [3.395, 0.323, 7.512], [4.03, 6.153, 11.276], [2.353, 2.803, 8.999], [4.492, 3.857, 1.85], [5.847, 11.461, 3.036], [6.552, 2.281, 4.117], [2.52, 5.973, 3.309], [5.365, 1.521, 9.435], [9.148, 8.592, 5.991], [9.849, 1.832, 4.928], [6.085, 8.735, 6.522], [10.789, 11.451, 5.886], [6.383, 1.98, 0.922], [0.117, 4.993, 5.083], [1.43, 10.682, 11.556], [5.294, 10.482, 9.129], [4.946, 11.2, 0.12], [8.022, 3.832, 9.237], [3.399, 0.797, 1.638], [0.558, 0.421, 8.388], [9.414, 1.411, 8.114], [11.045, 9.401, 8.088], [10.931, 3.479, 7.941], [7.119, 4.888, 2.388], [0.068, 1.742, 10.514], [2.942, 3.082, 11.592], [1.137, 2.109, 5.969], [2.63, 9.297, 9.16], [7.697, 11.772, 10.841], [5.842, 3.662, 11.045], [5.432, 3.076, 7.326], [7.068, 7.672, 3.724], [2.486, 9.965, 3.212], [8.166, 10.475, 4.705], [2.529, 3.396, 3.369], [2.873, 0.333, 10.288], [1.492, 10.208, 5.957], [0.798, 0.103, 3.56], [3.56, 0.664, 4.634], [6.152, 0.18, 6.392], [8.613, 0.554, 2.247]]}}, "run_times": ["melt and quenches on learned NEPs in LAMMPS, and an anneal on PET-MAD-S 1.6, 6 runs (139 to 141 atoms): 8,846 to 10,438 s each on 4 vCPUs (AMD EPYC).", "r²SCAN+rVV10 relaxation in VASP, 5 runs (139 to 141 atoms): 465 to 1,051 s each on 16 vCPUs (AMD EPYC, Intel Xeon).", "r²SCAN response to a field in VASP, 3 runs (139 to 141 atoms): 1,261 to 2,030 s each on 16 vCPUs (AMD EPYC).", "r²SCAN+rVV10 force constants in VASP, 3 runs (139 to 141 atoms): 576 to 1,554 s each on 16 vCPUs (AMD EPYC, Intel Xeon).", "r²SCAN+rVV10 elastic constants in VASP, 5 runs (139 to 141 atoms): 1,186 to 2,214 s each on 16 vCPUs (AMD EPYC, Intel Xeon).", "HSE06 levels in VASP, 4 runs (139 to 141 atoms): 132 to 2,102 s each on 16 vCPUs (AMD EPYC).", "r²SCAN optical spectrum in VASP, 4 runs (139 to 141 atoms): 489 to 947 s each on 16 vCPUs (AMD EPYC, Intel Xeon).", "r²SCAN response to a field in VASP, with no result: 164 s on 16 vCPUs (AMD EPYC)."]}